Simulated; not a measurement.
{"formula": "MgCrO4·11H2O", "space_group": "P-1", "property": "effective masses", "method": {"name": "r²SCAN+rVV10 without spin–orbit coupling or phonons, as the bare bands' conductivity masses, averaged over each edge's carriers at 300 K", "program": "The DFT code and BoltzTraP2 26.3.1"}, "notes": ["A carrier's mass is the harmonic mean over directions.", "The distance to the next band is the least at one k-point, among the states within 0.1 eV of the edge.", "A density-of-states mass gives the effective density of states at 300 K, and can lie under the conductivity mass where a band isn't parabolic.", "Values are capped at 50 mₑ. A heavier mass is only rough, and the interpolation's noise can make it far too light.", "Coordinates of k are in the reciprocal axes of the conventional cell.", "The remaining notes are on the crystal's structure and ground state.", "In a chromate or an alkali metal's vanadate, the gap in r²SCAN+rVV10 can be too wide, as four were by 15 to 23% in our tests."], "values": {"electron_mass_mₑ": 23, "electron_masses_by_direction_mₑ": {"along [1−10]": 12, "along [110]": 20, "along c": "over 50"}, "electron_density_of_states_mass_mₑ": 11, "effective_density_of_conduction_states_at_300_K_per_cm3": 9.1e+20, "conduction_bottom_at": "zone-boundary point k = (0.5, 0.5, 0.5)", "distance_to_the_next_conduction_band_eV": 0.0, "hole_mass_mₑ": "over 50", "hole_masses_by_direction_mₑ": {"at 5° from the normal to the bc plane": "over 50", "at 5° from b": "over 50", "normal to the ab plane": "over 50"}, "hole_density_of_states_mass_mₑ": 19, "effective_density_of_valence_states_at_300_K_per_cm3": 2e+21, "valence_top_at": "zone-boundary point k = (0.5, 0.5, 0.5)", "distance_to_the_next_valence_band_eV": 0.0}, "structure": {"cell": {"a": 6.684, "b": 6.772, "c": 17.259, "alpha": 89.45, "beta": 89.57, "gamma": 63.06}, "sites": [["Mg", "1a", 0, 0, 0], ["Mg", "1b", 0, 0, 0.5], ["Cr", "2i", 0.4106, 0.3263, 0.2039], ["O", "2i", 0.0096, 0.0782, 0.7559], ["O", "2i", 0.0186, 0.267, 0.9501], ["O", "2i", 0.0444, 0.1087, 0.1067], ["O", "2i", 0.1401, 0.8967, 0.3924], ["O", "2i", 0.1559, 0.5561, 0.6828], ["O", "2i", 0.2176, 0.1307, 0.5137], ["O", "2i", 0.2114, 0.4697, 0.267], ["O", "2i", 0.2369, 0.701, 0.5466], ["O", "2i", 0.3042, 0.3445, 0.1177], ["O", "2i", 0.3298, 0.3963, 0.4226], ["O", "2i", 0.3443, 0.8214, 0.994], ["O", "2i", 0.3923, 0.2452, 0.8811], ["O", "2i", 0.404, 0.5804, 0.7987], ["O", "2i", 0.4469, 0.1479, 0.6375], ["O", "2i", 0.4632, 0.937, 0.7696], ["H", "2i", 0.0154, 0.5615, 0.7031], ["H", "2i", 0.0411, 0.0428, 0.157], ["H", "2i", 0.0623, 0.7595, 0.2437], ["H", "2i", 0.0673, 0.9251, 0.3416], ["H", "2i", 0.1081, 0.597, 0.0671], ["H", "2i", 0.1256, 0.1961, 0.1115], ["H", "2i", 0.1527, 0.2659, 0.926], ["H", "2i", 0.1709, 0.031, 0.7614], ["H", "2i", 0.1885, 0.6557, 0.5948], ["H", "2i", 0.2551, 0.2156, 0.4751], ["H", "2i", 0.2596, 0.5326, 0.4525], ["H", "2i", 0.2313, 0.5857, 0.7267], ["H", "2i", 0.2855, 0.438, 0.3685], ["H", "2i", 0.3063, 0.1224, 0.56], ["H", "2i", 0.2929, 0.879, 0.3825], ["H", "2i", 0.341, 0.2977, 0.6555], ["H", "2i", 0.3892, 0.3753, 0.8544], ["H", "2i", 0.3904, 0.6787, 0.5575], ["H", "2i", 0.4337, 0.8088, 0.0405], ["H", "2i", 0.4338, 0.1307, 0.8414], ["H", "2i", 0.4516, 0.7585, 0.9521], ["H", "2i", 0.4654, 0.0521, 0.6829]], "relaxed_in": "r²SCAN+rVV10", "starting_structure": "a measured one from the Crystallography Open Database"}, "ground_state": {"method": "r²SCAN+rVV10", "program": "dft", "energy_above_hull_meV_per_atom": 3, "magnetic_order": "none"}, "notes_on_the_results": {"notes": ["Electrons, whose edge lies at the zone-boundary point k = (0.5, 0.5, 0.5): 12.3 mₑ along [1−10], 20.5 along [110] and 1500 along c, with a harmonic mean of 23.0. Their density-of-states mass, with all bands and valleys, is 10.9 mₑ. At the edge's own wavevector, the next band lies 0.01 eV higher. Among the states within 0.1 eV of the edge, that vertical distance falls to zero.", "Holes, whose edge lies at the zone-boundary point k = (0.5, 0.5, 0.5): 64 mₑ at 5° from the normal to the bc plane, 120 at 5° from b and 1200 normal to the ab plane, with a harmonic mean of 120. Their density-of-states mass, with all bands and valleys, is 18.8 mₑ. At the edge's own wavevector, the next band lies 0.02 eV lower. Among the states within 0.1 eV of the edge, that vertical distance falls to zero."], "on_the_method": {"known_error": "We have no test on crystals of molecules or on bands as narrow as its electrons' and holes', whose masses depend strongly on the functional, and whose real carriers often hop as small polarons."}}, "run_times": {"this_property": ["r²SCAN+rVV10 single point with band energies, 4 runs (78 atoms, 16 k-points): from 10 s (bands at 38 k-points) to 3.0 min (bands at 320 k-points) on 16 vCPUs, summing to 6.5 min.", "BoltzTraP2, band interpolation and Boltzmann transport (78 atoms, 16 bands, 51 irreducible k-points): 3 s on 4 vCPUs (AMD EPYC).", "Together these used 1.7 vCPU-hours."]}}